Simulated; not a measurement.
{"series": "Wet etching of Sn(OH)–OSnOH, with 3 further water molecules", "what_changes": "the etchant", "about": "These values are gathered from the members' own records, and the series may have further members that aren't given here. A pair of members is compared in the methods that have both. The methods disagree on it if two put it in opposite orders, each by more than any stated margin, and it's otherwise too close to tell if one is within that margin. Signs are counted likewise. A percentage is null where the mean size is within the margin. Agreement between methods doesn't show that they're right.", "quantities": [{"quantity": "the free-energy barrier at 25 °C, in kJ/mol, as the largest rise from the separate reactants, their complex or an intermediate", "methods_and_checks": ["Each cluster is a free molecule, whose name gives the bond that breaks after a dash, or as atoms 1 and 2 of its SMILES, and one step's rate isn't a film's etch rate. The functionals' values are def2-TZVPD single points by PySCF 2.15.1, in SMD water unless another continuum is named, on B3LYP-D4's structures, which a learned potential proposed, and with B3LYP-D4's vibrations. Any CCSD(T) is Psi4 1.11's DLPNO, with MP2's correction to the basis limit and ωB97M-V's solvation. The separate reactants are the cluster alone, and the etchant with its waters, each at 1 mol/L but for water, which is pure. Every method's barrier is along the path whose top is the lowest found by ωB97M-V, though it may start from a minimum beside that path, and every method's highest free energy is on that same path, which needn't be the lowest by the other methods. These calculations missed their check against measurements. ωB97M-V's barriers are 13 kJ/mol (17%) off on average for molecules in water, and order 49 of 53 clearly different pairs rightly, but its differences are about as far off as the measured ones are large. Against films' etch rates it's 27 kJ/mol (30%) off for Si, Ge and their compounds, and 44 (54%) too low for metals' oxides. It orders only 24 of 35 clear pairs of films rightly, and wrongly makes nitride faster than silica in dilute HF, and Ge slower than Si in H₂O₂.", "A metal starts with at most four neighbours here, fewer than it has in many solids, and so may react far more easily than its film. Its levels include its uptake of water, which is taken to be fast, so they aren't like for like with a nonmetal's. It can take up only the case's own few waters, which it shares with any second metal, so it may still have too few.", {"for": ["OH⁻", "H₃O⁺ (hydrolysis)"], "about": "Water's own path also runs in such a bath, so a barrier above water's doesn't mean that this etchant slows the step."}, {"for": ["HF with H₃O⁺", "HCl"], "about": "The etchant's parts start together, and the cost of bringing them together from a dilute bath is left out."}], "members": [{"member": "water", "note": "Hydrolysis. Its record lists a doubt.", "ωB97M-V": 23.1, "PBE0-D3(BJ)": 24.0, "r²SCAN-D4": 24.0, "LC-ωPBE-D3(BJ)": 21.5, "ωB97M-V in C-PCM": 20.9}, {"member": "OH⁻", "note": "Hydrolysis. Its record lists a doubt.", "ωB97M-V": 30.7, "PBE0-D3(BJ)": 29.6, "r²SCAN-D4": 29.8, "LC-ωPBE-D3(BJ)": 29.2, "ωB97M-V in C-PCM": 37.8}, {"member": "H₃O⁺ (hydrolysis)", "note": "Hydrolysis. Its record lists a doubt.", "ωB97M-V": 38.3, "PBE0-D3(BJ)": 39.1, "r²SCAN-D4": 37.4, "LC-ωPBE-D3(BJ)": 36.9, "ωB97M-V in C-PCM": 39.8}, {"member": "HF", "note": "Binding first. Its record lists a doubt.", "ωB97M-V": 32.4, "PBE0-D3(BJ)": 33.4, "r²SCAN-D4": 32.8, "LC-ωPBE-D3(BJ)": 30.2, "ωB97M-V in C-PCM": 33.3}, {"member": "F⁻", "note": "Binding first.", "ωB97M-V": 30.2, "PBE0-D3(BJ)": 27.5, "r²SCAN-D4": 23.9, "LC-ωPBE-D3(BJ)": 30.2, "ωB97M-V in C-PCM": 21.8}, {"member": "HF₂⁻", "note": "Binding first. Its record lists a doubt.", "ωB97M-V": 29.5, "PBE0-D3(BJ)": 22.6, "r²SCAN-D4": 26.5, "LC-ωPBE-D3(BJ)": 21.8, "ωB97M-V in C-PCM": 36.8}, {"member": "HF with H₃O⁺", "note": "Binding first. Its zero leaves out the coming together of HF and H₃O⁺ from a dilute bath, whose free energy is +21 kJ/mol by ωB97M-V at 1 mol/L, from three waters round each. Its record lists a doubt.", "ωB97M-V": 37.3, "PBE0-D3(BJ)": 40.7, "r²SCAN-D4": 37.7, "LC-ωPBE-D3(BJ)": 38.9, "ωB97M-V in C-PCM": 39.1}, {"member": "H₃PO₄", "note": "Binding first. Its record lists a doubt.", "ωB97M-V": 28.5, "PBE0-D3(BJ)": 24.3, "r²SCAN-D4": 22.3, "LC-ωPBE-D3(BJ)": 26.9, "ωB97M-V in C-PCM": 29.6}, {"member": "HCl", "note": "Binding first. Its zero leaves out the coming together of Cl⁻ and H₃O⁺ from a dilute bath, whose free energy is +22 kJ/mol by ωB97M-V at 1 mol/L, from three waters round each. Its record lists a doubt.", "ωB97M-V": 21.6, "PBE0-D3(BJ)": 22.9, "r²SCAN-D4": 21.9, "LC-ωPBE-D3(BJ)": 18.5, "ωB97M-V in C-PCM": 15.3}, {"member": "H₂O₂, keeping its O–O bond", "note": "Binding first.", "ωB97M-V": 38.1, "PBE0-D3(BJ)": 37.0, "r²SCAN-D4": 32.1, "LC-ωPBE-D3(BJ)": 38.4, "ωB97M-V in C-PCM": 37.5}], "agreement": {"margin": 4.0, "all methods": {"on_each_member's_sign": {"agree": 10, "disagree": 0}, "on_each_pair's_order": {"agree": 18, "disagree": 2, "too_close_to_tell": 25}}, "PBE0-D3(BJ) against ωB97M-V": {"on_each_member's_sign": {"agree": 10, "disagree": 0}, "on_each_pair's_order": {"agree": 25, "disagree": 0, "too_close_to_tell": 20}, "mean_difference": -0.86, "mean_absolute_difference_as_percent_of_the_mean_size": 7.6, "mean_absolute_difference_in_changes_between_members_as_percent_of_their_mean_size": 51.1}, "r²SCAN-D4 against ωB97M-V": {"on_each_member's_sign": {"agree": 10, "disagree": 0}, "on_each_pair's_order": {"agree": 24, "disagree": 0, "too_close_to_tell": 21}, "mean_difference": -2.13, "mean_absolute_difference_as_percent_of_the_mean_size": 8.2, "mean_absolute_difference_in_changes_between_members_as_percent_of_their_mean_size": 49.6}, "LC-ωPBE-D3(BJ) against ωB97M-V": {"on_each_member's_sign": {"agree": 10, "disagree": 0}, "on_each_pair's_order": {"agree": 29, "disagree": 0, "too_close_to_tell": 16}, "mean_difference": -1.72, "mean_absolute_difference_as_percent_of_the_mean_size": 6.8, "mean_absolute_difference_in_changes_between_members_as_percent_of_their_mean_size": 38.6}, "ωB97M-V in C-PCM against ωB97M-V": {"on_each_member's_sign": {"agree": 10, "disagree": 0}, "on_each_pair's_order": {"agree": 24, "disagree": 0, "too_close_to_tell": 21}, "mean_difference": 0.22, "mean_absolute_difference_as_percent_of_the_mean_size": 12.0, "mean_absolute_difference_in_changes_between_members_as_percent_of_their_mean_size": 84.8}}}, {"quantity": "the path's highest free energy above the separate reactants at 25 °C, in kJ/mol", "methods_and_checks": ["Each cluster is a free molecule, whose name gives the bond that breaks after a dash, or as atoms 1 and 2 of its SMILES, and one step's rate isn't a film's etch rate. The functionals' values are def2-TZVPD single points by PySCF 2.15.1, in SMD water unless another continuum is named, on B3LYP-D4's structures, which a learned potential proposed, and with B3LYP-D4's vibrations. Any CCSD(T) is Psi4 1.11's DLPNO, with MP2's correction to the basis limit and ωB97M-V's solvation. The separate reactants are the cluster alone, and the etchant with its waters, each at 1 mol/L but for water, which is pure. Every method's barrier is along the path whose top is the lowest found by ωB97M-V, though it may start from a minimum beside that path, and every method's highest free energy is on that same path, which needn't be the lowest by the other methods. These calculations missed their check against measurements. ωB97M-V's barriers are 13 kJ/mol (17%) off on average for molecules in water, and order 49 of 53 clearly different pairs rightly, but its differences are about as far off as the measured ones are large. Against films' etch rates it's 27 kJ/mol (30%) off for Si, Ge and their compounds, and 44 (54%) too low for metals' oxides. It orders only 24 of 35 clear pairs of films rightly, and wrongly makes nitride faster than silica in dilute HF, and Ge slower than Si in H₂O₂.", "A metal starts with at most four neighbours here, fewer than it has in many solids, and so may react far more easily than its film. Its levels include its uptake of water, which is taken to be fast, so they aren't like for like with a nonmetal's. It can take up only the case's own few waters, which it shares with any second metal, so it may still have too few.", {"for": ["OH⁻", "H₃O⁺ (hydrolysis)"], "about": "Water's own path also runs in such a bath, so a barrier above water's doesn't mean that this etchant slows the step."}, {"for": ["HF with H₃O⁺", "HCl"], "about": "The etchant's parts start together, and the cost of bringing them together from a dilute bath is left out."}], "members": [{"member": "water", "ωB97M-V": -52.9, "PBE0-D3(BJ)": -51.6, "r²SCAN-D4": -64.2, "LC-ωPBE-D3(BJ)": -56.8, "ωB97M-V in C-PCM": -70.2}, {"member": "OH⁻", "ωB97M-V": -70.6, "PBE0-D3(BJ)": -62.7, "r²SCAN-D4": -78.4, "LC-ωPBE-D3(BJ)": -68.6, "ωB97M-V in C-PCM": -89.5}, {"member": "H₃O⁺ (hydrolysis)", "ωB97M-V": -71.4, "PBE0-D3(BJ)": -68.6, "r²SCAN-D4": -77.8, "LC-ωPBE-D3(BJ)": -71.3, "ωB97M-V in C-PCM": -85.2}, {"member": "HF", "ωB97M-V": -75.8, "PBE0-D3(BJ)": -73.3, "r²SCAN-D4": -86.3, "LC-ωPBE-D3(BJ)": -78.5, "ωB97M-V in C-PCM": -91.9}, {"member": "F⁻", "ωB97M-V": -32.1, "PBE0-D3(BJ)": -28.9, "r²SCAN-D4": -44.0, "LC-ωPBE-D3(BJ)": -31.5, "ωB97M-V in C-PCM": -58.8}, {"member": "HF₂⁻", "ωB97M-V": -53.4, "PBE0-D3(BJ)": -50.6, "r²SCAN-D4": -72.6, "LC-ωPBE-D3(BJ)": -54.0, "ωB97M-V in C-PCM": -78.1}, {"member": "HF with H₃O⁺", "ωB97M-V": -118.9, "PBE0-D3(BJ)": -108.6, "r²SCAN-D4": -115.8, "LC-ωPBE-D3(BJ)": -115.1, "ωB97M-V in C-PCM": -125.9}, {"member": "H₃PO₄", "ωB97M-V": -90.2, "PBE0-D3(BJ)": -94.1, "r²SCAN-D4": -103.2, "LC-ωPBE-D3(BJ)": -94.0, "ωB97M-V in C-PCM": -93.1}, {"member": "HCl", "ωB97M-V": -105.9, "PBE0-D3(BJ)": -101.3, "r²SCAN-D4": -105.2, "LC-ωPBE-D3(BJ)": -107.9, "ωB97M-V in C-PCM": -124.5}, {"member": "H₂O₂, keeping its O–O bond", "ωB97M-V": -40.3, "PBE0-D3(BJ)": -43.2, "r²SCAN-D4": -63.6, "LC-ωPBE-D3(BJ)": -42.1, "ωB97M-V in C-PCM": -57.9}], "agreement": {"margin": 4.0, "all methods": {"on_each_member's_sign": {"agree": 10, "disagree": 0}, "on_each_pair's_order": {"agree": 36, "disagree": 1, "too_close_to_tell": 8}}, "PBE0-D3(BJ) against ωB97M-V": {"on_each_member's_sign": {"agree": 10, "disagree": 0}, "on_each_pair's_order": {"agree": 43, "disagree": 0, "too_close_to_tell": 2}, "mean_difference": 2.86, "mean_absolute_difference_as_percent_of_the_mean_size": 5.9, "mean_absolute_difference_in_changes_between_members_as_percent_of_their_mean_size": 14.9}, "r²SCAN-D4 against ωB97M-V": {"on_each_member's_sign": {"agree": 10, "disagree": 0}, "on_each_pair's_order": {"agree": 41, "disagree": 0, "too_close_to_tell": 4}, "mean_difference": -9.96, "mean_absolute_difference_as_percent_of_the_mean_size": 15.1, "mean_absolute_difference_in_changes_between_members_as_percent_of_their_mean_size": 28.3}, "LC-ωPBE-D3(BJ) against ωB97M-V": {"on_each_member's_sign": {"agree": 10, "disagree": 0}, "on_each_pair's_order": {"agree": 43, "disagree": 0, "too_close_to_tell": 2}, "mean_difference": -0.83, "mean_absolute_difference_as_percent_of_the_mean_size": 3.0, "mean_absolute_difference_in_changes_between_members_as_percent_of_their_mean_size": 9.0}, "ωB97M-V in C-PCM against ωB97M-V": {"on_each_member's_sign": {"agree": 10, "disagree": 0}, "on_each_pair's_order": {"agree": 38, "disagree": 0, "too_close_to_tell": 7}, "mean_difference": -16.4, "mean_absolute_difference_as_percent_of_the_mean_size": 23.0, "mean_absolute_difference_in_changes_between_members_as_percent_of_their_mean_size": 24.8}}}, {"quantity": "the free energy of the whole reaction with the neutral reagent, between separate molecules with no explicit water at 25 °C, in kJ/mol", "methods_and_checks": ["Each cluster is a free molecule, whose name gives the bond that breaks after a dash, or as atoms 1 and 2 of its SMILES, and one step's rate isn't a film's etch rate. The functionals' values are def2-TZVPD single points by PySCF 2.15.1, in SMD water unless another continuum is named, on B3LYP-D4's structures, which a learned potential proposed, and with B3LYP-D4's vibrations. Any CCSD(T) is Psi4 1.11's DLPNO, with MP2's correction to the basis limit and ωB97M-V's solvation. The separate reactants are the cluster alone, and the etchant with its waters, each at 1 mol/L but for water, which is pure.", "Against eight measured equilibria, ωB97M-V's net reactions are 28 kJ/mol (109%) too favourable for the four in which HF replaces a borate's OH, and 6 (47%) off on average for the rest.", {"for": ["HF"], "about": "Against the NBS tables (Wagman et al., J. Phys. Chem. Ref. Data 11, Suppl. 2, 1982), ωB97M-V in SMD hydrates a lone HF 14 kJ/mol (43%) too weakly, and a water 4 kJ/mol (16%) too strongly, which by itself makes the side with HF too high."}]}]}